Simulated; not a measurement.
{"formula": "LiSi2N3", "space_group": "Cmc2_1", "property": "electric field gradients and quadrupole couplings", "method": {"name": "r²SCAN", "program": "dft", "known_error": "In our tests on 74 crystals, 83 quadrupole couplings of various elements lay typically 10% from the measured ones, and within 25% four times in five, though small ones can be far off."}, "notes": ["The gradients are for atoms at rest. Vzz is the tensor's principal value of largest size. A coupling is the size of eQVzz/h, for the isotope's tabulated quadrupole moment Q (Stone, IAEA, INDC(NDS)-0833, 2021). A site's number counts its element's sites in the structure's order.", "The remaining notes are on the crystal's structure and ground state.", "The gap in r²SCAN is typically 20 to 30% too narrow, by our tests."], "caution": "Some of these results are doubtful; see the notes after them.", "structure": {"cell": {"a": 9.206, "b": 5.286, "c": 4.778}, "sites": [["Li", "4a", 0, 0.159, 0], ["Si", "8b", 0.1658, 0.3366, 0.4875], ["N", "4a", 0, 0.2255, 0.5666], ["N", "8b", 0.1981, 0.3606, 0.126]], "relaxed_in": "r²SCAN", "starting_structure": "a calculated one from the Materials Project"}, "values": {"sites": {"Li": {"Vzz_1e21_V_per_m2": -0.125, "asymmetry": 0.98, "isotope": "7Li", "quadrupole_coupling_size_MHz": 0.121, "highest_NQR_line_MHz": 0.07}, "Si": {"Vzz_1e21_V_per_m2": -3.25, "asymmetry": 0.11}, "N1": {"Vzz_1e21_V_per_m2": 2.49, "asymmetry": 0.18, "Vzz_axis": "along a", "isotope": "14N", "quadrupole_coupling_size_MHz": 1.23, "highest_NQR_line_MHz": 0.979}, "N2": {"Vzz_1e21_V_per_m2": -3.65, "asymmetry": 0.05, "Vzz_axis": "at 79° to its shortest bond (to Si)", "isotope": "14N", "quadrupole_coupling_size_MHz": 1.81, "highest_NQR_line_MHz": 1.38}}}, "ground_state": {"method": "r²SCAN", "program": "dft", "energy_above_hull_meV_per_atom": 0, "magnetic_order": "none"}, "notes_on_the_results": {"notes": ["By Löwdin's projections, N1's p orbital along the axis of Vzz holds 1.43 electrons, and the two across it 1.64 each on average; N2's p orbital along the axis of Vzz holds 1.70 electrons, and the two across it 1.47 each on average. These counts move charge from anions to cations, so they compare only between sites with like neighbours, and to about 0.03 electron. In our tests such counts followed large changes of a gradient, but not always those of about 10%.", "Where the asymmetry is near 1, Vzz's sign and axis say little."]}, "run_times": {"this_property": ["r²SCAN single point with electric field gradients (12 atoms, 336 k-points): 7 s on 4 vCPUs (AMD EPYC).", "r²SCAN single point (12 atoms, 336 k-points): 10 s on 4 vCPUs (AMD EPYC).", "Together these used 68 vCPU-seconds."]}}